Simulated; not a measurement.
{"fragment": "CH3N", "formula": "CH3N", "face": "Ru(10-15)", "about": "Part of a network of reactions for the thermal atomic layer deposition of Ru on itself. The slab was cut from the crystal at rev-vdW-DF2's lattice (a = 2.711, c = 4.276 Å), and is 7.2 Å thick, with its lowest 50% of atoms held. It has narrow (0001) terraces, between steps of both close-packed sorts. In rev-vdW-DF2's tests of this slab with Cl, CO and an adatom, a finer k-mesh than the energies' moved an energy of adsorption by up to 0.01 eV (0.6%), a wider cell (where the site was the same) by 0.01 eV (0.6%), and more held layers by 0.13 eV (7.0%), where the percentages are of those energies' mean size.", "method": "Plane-wave PAW DFT. rev-vdW-DF2 made the structures and vibrations, from starts that learned potentials proposed, and r²SCAN+rVV10, optB88-vdW and RPBE are single points on those structures. optB88-vdW is close kin to rev-vdW-DF2, so their agreement shows little, and RPBE has no dispersion, so it binds large fragments too weakly. A star marks what is adsorbed. Each fragment is alone in its cell on a clean face, where a film that grows is crowded and rough. Energies are electronic, with no zero-point energy unless they say so. The slab is Ru80, with its lowest 40 atoms held, in a cell of 1.35 nm² by 22.5 Å, with a dipole correction. Its k-mesh is 2×2 shifted for structures and 3×3 for energies, which are extrapolated from a Gaussian smearing of 0.2 eV. Each energy had a search for lower electronic states. rev-vdW-DF2's also tested for a magnet, and the other methods have spin only where it found one. Free molecules and solids were relaxed in rev-vdW-DF2 too, in cells and meshes of their own, and each method has one cutoff for them and the slab. Atoms count as bonded within 1.22 times the sum of their covalent radii plus 0.1 Å, and hollows of different stacking aren't told apart. Wavenumbers are with the slab held still, so by the reduced mass the stretch of a bond to one of its atoms is too low, by up to about half where that atom is much the lighter.", "search": "The learned potential PET-MAD relaxed 40 starts, which were made by docking it at random sites. It then tried 16 changes to the lowest. Another learned potential relaxed 96 more starts. DFT relaxed 4 of the proposed structures.", "known_errors": ["Against 9 binding energies of H, O and small molecules on Ru, Rh and Ir, derived from measurements, the mean absolute error was 0.33 eV (29% of the mean size) in rev-vdW-DF2, 0.49 (43%) in r²SCAN+rVV10, 0.33 (29%) in optB88-vdW and 0.29 (25%) in RPBE. In rev-vdW-DF2, all of them were too strong. RPBE's error is mostly that of NH₃ and two alkanes, which it binds too weakly or not at all. In rev-vdW-DF2, 7 differences between them of over 0.2 eV (0.61 on average) were 25% off, and 100% had the right sign. So rev-vdW-DF2 missed our pass mark (0.2 eV and 25%, with differences under 50% off and 85% right in sign). Trends between faces are barely tested. No measured case had a halogen, a precursor or a large ligand, or was on Mo or a compound.", "A random 75 early fragments were searched again, about three times as hard and from another seed. In rev-vdW-DF2 that found a state over 0.1 eV lower (3% of a mean formation energy) in 6 of them, by at most 0.8 eV. The larger ones among them had had about 50 to 65 starts on PET-MAD, where later ones have 112."], "first_starts_that_became_something_else_on_PET-MAD": {"CN* + 3 H*": 1}, "formation_energy_eV": {"reaction": "CH4(g) + NH3(g) → CH3N* + 2 H2(g)", "rev-vdW-DF2": -0.02, "r²SCAN+rVV10": 0.08, "optB88-vdW": -0.01, "RPBE": 0.74, "range": "0.76 eV, 358% of their mean size (0.10 eV without RPBE)", "signs": "too near zero to tell"}, "in_rev-vdW-DF2": {"bonded": "N to 3 Ru", "bonds_to_the_slab_Å": {"N5–Ru(s)": [2.03, 2.03, 2.04]}, "own_bonds_Å": {"C1–H2": 1.1, "C1–H3": 1.1, "C1–H4": 1.1, "C1–N5": 1.45}, "bader_charge_e": -0.57, "bader_charges_e": {"C1": 0.34, "H2": 0.03, "H3": 0.03, "H4": 0.02, "N5": -0.99}, "work_function_eV": {"clean": 4.87, "with_it": 4.59}, "d_band_centre_of_the_bonded_atoms_when_clean_eV": -1.42, "largest_move_of_a_slab_atom_Å": 0.07, "wavenumbers_cm-1": "125 135 150 368 398 398 1064 1067 1079 1375 1418 1420 2910 2973 2984", "poses_and_their_eV_above_it_on_the_structures_mesh": [["N to 3 Ru", 0.0], ["N to 3 Ru", 0.03], ["N to 2 Ru", 0.15], ["N to 2 Ru", 0.22]], "structure_Å": "C1 0.00 0.00 2.47; H2 0.51 0.96 2.66; H3 0.70 -0.82 2.66; H4 -0.85 -0.09 3.17; N5 -0.47 -0.05 1.10; Ru(s) 0.53 0.06 -0.69; Ru(s) -1.68 1.17 0.02; Ru(s) -1.39 -1.50 0.02"}, "run_times": ["a search for a fragment's poses with the learned potential PET-MAD (85 atoms): 217 s on 16 vCPUs (AMD EPYC).", "relaxations with a learned potential, and not DFT (85 atoms): 11 s on one shared H100.", "rev-vdW-DF2 relaxation of a slab, 5 runs (80 to 85 atoms): 45 to 229 s each on 16 vCPUs (AMD EPYC, Intel Xeon).", "rev-vdW-DF2 single point on a slab, with a search for lower electronic states, 3 runs (80 to 85 atoms): 29 to 907 s each on 16 vCPUs (AMD EPYC).", "r²SCAN+rVV10 single point on a slab, with a search for lower electronic states, 2 runs (80 to 85 atoms): 156 to 197 s each on 16 vCPUs (AMD EPYC).", "optB88-vdW single point on a slab, with a search for lower electronic states, 2 runs (80 to 85 atoms): 54 to 67 s each on 16 vCPUs (AMD EPYC).", "RPBE single point on a slab, with a search for lower electronic states, 2 runs (80 to 85 atoms): 37 to 55 s each on 16 vCPUs (AMD EPYC, Intel Xeon).", "rev-vdW-DF2 force constants of an adsorbate by finite differences in the DFT code (85 atoms): 701 s on 16 vCPUs (AMD EPYC)."]}